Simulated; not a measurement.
{"formula": "CoIrSb6", "space_group": "C2/m", "property": "effective masses", "method": {"name": "r²SCAN without spin–orbit coupling or phonons, as the bare bands' conductivity masses, averaged over each edge's carriers at 300 K", "program": "The DFT code and BoltzTraP2 26.3.1", "known_error": "We have no test on the edges of a gap that may lie between d levels, whose masses depend strongly on the functional."}, "notes": ["A carrier's mass is the harmonic mean over directions.", "The distance to the next band is the least at one k-point, among the states within 0.1 eV of the edge.", "A density-of-states mass gives the effective density of states at 300 K, and can lie under the conductivity mass where a band isn't parabolic.", "The remaining notes are on the crystal's structure and ground state.", "r²SCAN puts the magnetic metals Cr, Fe and Co too low in energy beside many of their compounds, so one that has been made can seem unstable, most of all where that element is among its competing phases.", "The ground state's two gaps alone don't show whether spin–orbit coupling has inverted the bands."], "caution": "Some of these results are doubtful; see the notes after them.", "structure": {"cell": {"a": 12.962, "b": 9.204, "c": 9.195, "beta": 134.78}, "sites": [["Co", "4e", 0.25, 0.25, 0], ["Ir", "4f", 0.25, 0.25, 0.5], ["Sb", "4i", 0.1526, 0, 0.3112], ["Sb", "4i", 0.1586, 0, 0.9919], ["Sb", "8j", 0.0064, 0.337, 0.6623], ["Sb", "8j", 0.163, 0.3442, 0.1572]], "relaxed_in": "r²SCAN", "starting_structure": "a calculated one from the Alexandria database"}, "values": {"electron_mass_mₑ": 0.15, "electron_masses_by_direction_mₑ": {"along a": 0.083, "normal to the ab plane": 0.2, "along b": 0.42}, "electron_density_of_states_mass_mₑ": 0.18, "effective_density_of_conduction_states_at_300_K_per_cm3": 1.9e+18, "conduction_bottom_at": "Γ", "distance_to_the_next_conduction_band_eV": 0.02, "hole_mass_mₑ": 0.079, "hole_masses_by_direction_mₑ": {"along a": 0.061, "along b": 0.081, "normal to the ab plane": 0.11}, "hole_density_of_states_mass_mₑ": 0.065, "effective_density_of_valence_states_at_300_K_per_cm3": 4.2e+17, "valence_top_at": "Γ", "distance_to_the_next_valence_band_eV": 0.88}, "ground_state": {"method": "r²SCAN", "program": "dft", "energy_above_hull_meV_per_atom": 7, "magnetic_order": "none"}, "notes_on_the_results": {"notes": ["Spin–orbit coupling may invert these bands, which would make these masses false.", "The gap of these bands, 0.10 eV, is well under HSE06's with spin–orbit coupling, 0.46, but HSE06 can overstate the gaps of such compounds, so either may be the nearer.", "The remaining notes are on the crystal's structure and ground state.", "In r²SCAN, a gap as narrow as this crystal's is often half the real one, or less."]}, "run_times": {"this_property": ["r²SCAN single point with band energies, 6 runs (16 atoms, 4×4×4 k-mesh): from 14 s (bands at 55 k-points) to 44 s (bands at 320 k-points) on 16 vCPUs (Intel Xeon), summing to 3.2 min.", "BoltzTraP2, band interpolation and Boltzmann transport (16 atoms, 4 bands, 738 irreducible k-points): 30 s on 4 vCPUs (AMD EPYC).", "Together these used 54 vCPU-minutes."]}}